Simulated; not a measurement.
{"formula": "Ce2HfNbN5", "space_group": "Cmc2_1", "property": "relaxed structure and formation energy", "method": {"name": "r²SCAN", "program": "dft", "known_error": "On compounds other than oxides and halides in our tests, it missed measured formation enthalpies by 0.06 eV per atom and volumes by 1.6% on average. Its competing phases and elements may have used any of our builds. Put on one zero, their energies agreed within 0.13 meV per atom in nine of ten, but about one magnetic run in fifty ended in another state."}, "notes": ["A learned potential took the relaxation's first steps, and DFT finished it. No distortion of lower symmetry was looked for, except any that an order of spins or orbitals brings, so the crystal may be unstable against one.", "The values with spin–orbit coupling rest on a further run, with no atom moved and the spins started along c. All the others leave it out.", "The hull is built from a list of measured and predicted phases of these elements, in the same method. Most of those were relaxed by a learned potential and then loosely by DFT, which in a few left the potential's cell as it was.", "In our tests the cohesive energies of 22 transition metals missed by 0.4 eV per atom on average, and a compound carries its elements' errors in proportion.", "A label such as Ce1 counts that element's sites, in the structure's order.", "The formation energy is relative to fcc Ce, hcp Hf, bcc Nb and N₂ molecules.", "Our list of phases has no other structure of this formula, so none was compared.", "r²SCAN leaves the 4f electron of trivalent Ce at the Fermi level, which can make an insulator a metal. A partly filled 4f shell has several states in r²SCAN, and a calculation can end in one that is up to 0.1 eV per atom above the lowest.", "r²SCAN can give a metal moments that are too large, or that the real one lacks, and can choose the wrong order.", "The moment on Ce is the spin alone, without the orbital moment, which opposes the spin and is usually larger."], "caution": "Some of these results are doubtful; see the notes after them.", "structure": {"cell": {"a": 3.388, "b": 13.703, "c": 10.683}, "sites": [["Ce", "4a", 0, 0.1144, 0], ["Ce", "4a", 0, 0.1445, 0.4142], ["Hf", "4a", 0, 0.2187, 0.6934], ["Nb", "4a", 0, 0.483, 0.2333], ["N", "4a", 0, 0.056, 0.6512], ["N", "4a", 0, 0.2789, 0.0493], ["N", "4a", 0, 0.3096, 0.3194], ["N", "4a", 0, 0.3744, 0.6945], ["N", "4a", 0, 0.4955, 0.9112]], "relaxed_in": "r²SCAN", "before_relaxation": {"source": "a calculated one from the Alexandria database", "space_group": "Cmc2_1", "cell": {"a": 3.401, "b": 13.579, "c": 10.525}, "sites": [["Ce", "4a", 0, 0.1111, 0], ["Ce", "4a", 0, 0.1444, 0.4043], ["Hf", "4a", 0, 0.218, 0.6857], ["Nb", "4a", 0, 0.4762, 0.2277], ["N", "4a", 0, 0.0548, 0.6353], ["N", "4a", 0, 0.2784, 0.0396], ["N", "4a", 0, 0.3158, 0.3141], ["N", "4a", 0, 0.3735, 0.6903], ["N", "4a", 0, 0.4919, 0.9122]]}}, "values": {"formation_energy_eV_per_atom": -1.637, "energy_above_hull_meV_per_atom": 37, "cohesive_energy_eV_per_atom": 6.6, "band_gap_eV": 0.0, "states_at_fermi_level_per_eV_per_atom": 0.18, "unenhanced_sommerfeld_coefficient_mJ_per_K2_per_mol_of_atoms": 0.43, "density_g_per_cm3": 8.32, "volume_Å3_per_atom": 13.78, "magnetic_order": "antiferromagnetic", "kind_of_order_is_decided_in_this_method": false, "net_moment_μB_per_formula_unit": 0.0, "formation_energy_with_spin_orbit_eV_per_atom": -1.637, "band_gap_with_spin_orbit_eV": 0.0, "states_at_fermi_level_with_spin_orbit_per_eV_per_atom": 0.2, "dimensions_of_bonding": 3, "is_polar": true, "nearest_neighbours_Å": {"Nb–N": 1.92, "Hf–N": 2.13, "Ce–N": 2.32}, "neighbours": {"Ce1": "8 N at 2.32 to 2.84 Å, 5 Ce (2 at 3.39, 1 at 3.66 and 2 at 3.83 Å), 4 Nb (2 at 3.51 and 2 at 3.57 Å) and 3 Hf (2 at 3.52 and 1 at 3.57 Å)", "Ce2": "8 N at 2.46 to 2.91 Å, 3 Hf (1 at 3.15 and 2 at 3.46 Å), 5 Ce (2 at 3.39, 1 at 3.66 and 2 at 3.83 Å) and 2 Nb at 3.39 Å", "Hf": "6 N at 2.13 to 2.29 Å, 6 Ce at 3.15 to 3.57 Å, 2 Nb at 3.27 Å and 2 Hf at 3.39 Å [HfN₆ octahedron, angles 81 to 101°]", "Nb": "5 N (4 at 1.92 to 2.00 and 1 at 2.55 Å), 2 Hf at 3.27 Å, 2 Nb at 3.39 Å and 6 Ce (2 at 3.39, 2 at 3.51 and 2 at 3.57 Å) [distorted NbN₅ trigonal bipyramid]", "N1": "2 Nb at 1.98 Å (118° apart), 1 Hf at 2.27 Å and 2 Ce at 2.81 and 2.84 Å", "N2": "2 Hf at 2.29 Å and 3 Ce (1 at 2.32 and 2 at 2.46 Å)", "N3": "2 Hf at 2.20 Å (101° apart), 3 Ce (1 at 2.48 and 2 at 2.77 Å) and 1 Nb at 2.55 Å", "N4": "1 Nb at 2.00 Å, 1 Hf at 2.13 Å (Nb–N–Hf 168°) and 4 Ce (2 at 2.69 and 2 at 2.91 Å)", "N5": "1 Nb at 1.92 Å and 4 Ce (2 at 2.53 and 2 at 2.56 Å)"}, "lowest_mixture_of_other_formulas": [{"formula": "CeNbN3", "space_group": "Pnma", "share_of_atoms": 0.37, "formation_energy_eV_per_atom": -1.474, "structure_is_from": "our own calculations"}, {"formula": "CeHf3N5", "space_group": "Cmcm", "share_of_atoms": 0.333, "formation_energy_eV_per_atom": -1.927, "structure_is_from": "our own calculations"}, {"formula": "CeN", "space_group": "Fm-3m", "share_of_atoms": 0.148, "formation_energy_eV_per_atom": -1.7, "structure_is_from": "the Materials Project"}, {"formula": "CeNbN2", "space_group": "Pnma", "share_of_atoms": 0.148, "formation_energy_eV_per_atom": -1.581, "structure_is_by_analogy": true}], "energy_above_that_mixture_meV_per_atom": 37}, "notes_on_the_results": {"notes": ["The states at the Fermi level are averaged over about 0.1 eV. Its bands overlap so little that this average may be what gives it most of them, so they and the Sommerfeld coefficient are only rough.", "Through its 8 N, Ce1 shares faces with 3 Ce, edges with 3 Ce, 3 Hf and 4 Nb, and corners with 4 Ce and 3 Hf. Through its 8 N, Ce2 shares faces with 3 Ce and 1 Hf, edges with 3 Ce, 2 Hf and 2 Nb, and corners with 4 Ce, 2 Hf and 3 Nb. Through its 6 N, Hf shares a face with 1 Ce, edges with 5 Ce, 2 Hf and 2 Nb, and corners with 5 Ce and 1 Nb. Through its 5 N, Nb shares edges with 6 Ce and 2 Hf, and corners with 3 Ce, 1 Hf and 2 Nb (Nb–N–Nb 118°).", "The magnetic order is undecided, since the lowest states are too close to rank with confidence.", "The pattern of the opposed spins is in doubt, since the order that was lowest in rougher runs seems to lack a change of structure by which the ground state gained.", "A distortion to a lower symmetry shifts atoms by up to 0.02 Å, which is averaged out in the structure that is given. Before that averaging, Ce1 has 8 N at 2.32 to 2.84 Å.", "Any gap is under 0.05 eV, as the valence and conduction bands touch or nearly do.", "With spin–orbit coupling it has no gap, as the valence and conduction bands overlap by at least 0.02 eV. Without it there is none, as they touch.", "Its bands, in r²SCAN, touch or overlap only slightly, and that functional can close a real gap."]}, "run_times": {"relaxation_and_ground_state": ["The learned potential PET-MAD, first guess at the structure, which DFT may not use (18 atoms): 11 s on 4 vCPUs (Intel Xeon).", "r²SCAN single point, 2 runs (18 atoms): 46 s (81 k-points, spin-polarised) and 80 s (180 k-points, light settings) on 4 vCPUs.", "r²SCAN single point, 13 runs (spin-polarised): from 63 s (36 atoms, 96 k-points, light settings) to 11 min (36 atoms, 270 k-points) on 16 vCPUs, summing to 54 min.", "r²SCAN relaxation, 4 runs (spin-polarised): from 12 min (18 atoms, 180 k-points, 9 steps) to 39 min (36 atoms, 84 k-points, 10 steps) on 16 vCPUs (Intel Xeon), summing to 1.7 h.", "r²SCAN relaxation, 2 runs (36 atoms, spin-polarised): 48 min (192 k-points, 2 steps) and 77 min (84 k-points, 10 steps) on 32 vCPUs (Intel Xeon).", "r²SCAN single point, 14 runs (spin-polarised): from 1.9 min (18 atoms, 432 k-points) to 13 min (36 atoms, 270 k-points) on 16 vCPUs, summing to 56 min.", "r²SCAN single point, 2 runs (36 atoms, 192 k-points, spin-polarised): 46 to 49 min each on 32 vCPUs (Intel Xeon).", "r²SCAN relaxation, 5 runs (36 atoms, spin-polarised): from 3.6 min (90 k-points, 7 steps) to 19 min (270 k-points, 7 steps) on 16 vCPUs, summing to 49 min.", "r²SCAN single point with band energies, 3 runs (18 atoms, 408 k-points, spin-polarised): from 4.2 min (bands at 52 k-points) to 5.7 min (bands at 480 k-points) on 16 vCPUs (Intel Xeon), summing to 14 min.", "r²SCAN single point with density of states (18 atoms, 108 k-points, 864-point k-mesh for the density of states, spin-polarised): 8.7 min on 16 vCPUs (Intel Xeon).", "r²SCAN+SOC single point with density of states (18 atoms, 108 k-points, 864-point k-mesh for the density of states): 16 min on 16 vCPUs (Intel Xeon).", "r²SCAN+SOC single point with band energies (18 atoms, 108 k-points, bands at 22 k-points): 7.5 min on 16 vCPUs (Intel Xeon).", "Together these used 199 vCPU-hours."]}}